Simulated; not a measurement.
{"formula": "SrMgSnSe4", "space_group": "Fdd2", "property": "the gap in a hybrid made for molecules, with unscreened exchange at long range", "method": {"name": "a long-range corrected hybrid, starting from the crystal as relaxed in r²SCAN+rVV10", "program": "dft", "settings": {"hybrid": "LC-wPBE"}, "run_in": "LC-ωPBE", "as_run": ["The DFT code calculated the crystal as relaxed in r²SCAN+rVV10, with no atom moved, in LC-ωPBE, which has no exact exchange at short range and 100% at long range, on PBE."], "in_general": "CAM-B3LYP (Yanai et al., 2004) and LC-ωPBE (Vydrov and Scuseria, 2006) lack a crystal's screening. Spin–orbit coupling and zero-point motion are left out. Allowing for those, in our tests CAM-B3LYP's gaps were 1 to 3 eV too wide in semiconductors and main-group oxides, and LC-ωPBE's 4 to 5, reaching 5 and 7 with partly filled d shells. CAM-B3LYP was within about 1 eV in alkali halides and alkaline-earth fluorides. The DFT code gives the levels and the moments. Our own scripts find the band edges, taking levels between the k-mesh's points from a like hybrid of shorter range."}, "notes": ["The DFT code calculated the crystal as relaxed in r²SCAN+rVV10, with no atom moved, in LC-ωPBE, which has no exact exchange at short range and 100% at long range, on PBE."], "structure": {"cell": {"a": 21.787, "b": 21.918, "c": 13.425}, "sites": [["Sr", "8a", 0, 0, 0], ["Sr", "8a", 0, 0, 0.496], ["Sr", "16b", 0.0018, 0.2473, 0.9976], ["Mg", "16b", 0.0732, 0.3745, 0.283], ["Mg", "16b", 0.1126, 0.3764, 0.7501], ["Sn", "16b", 0.0693, 0.1252, 0.2067], ["Sn", "16b", 0.1151, 0.1246, 0.7473], ["Se", "16b", 0.0319, 0.1232, 0.8767], ["Se", "16b", 0.0328, 0.3758, 0.6137], ["Se", "16b", 0.037, 0.3743, 0.1026], ["Se", "16b", 0.0389, 0.1268, 0.3875], ["Se", "16b", 0.1231, 0.2147, 0.6286], ["Se", "16b", 0.1236, 0.0365, 0.6249], ["Se", "16b", 0.124, 0.0348, 0.1288], ["Se", "16b", 0.1241, 0.2146, 0.1257]], "relaxed_in": "r²SCAN+rVV10", "starting_structure": "a measured one from the Crystallography Open Database"}, "values": {"band_gap_by_LC-ωPBE_in_eV": 7.48}, "notes_on_the_results": {"notes": ["Band gap (LC-ωPBE): 7.48 eV, direct, at Γ. r²SCAN+rVV10's own gap is 2.40 eV, and direct."]}, "run_times": {"this_calculation": ["LC-ωPBE single point (56 atoms, 4 k-points): 12 min on 32 vCPUs (Intel Xeon).", "The DFT code, double-range-separated hybrid single point with band energies (56 atoms, 4 k-points, bands at 3 k-points): 26 min on 32 vCPUs (AMD EPYC).", "Together these used 20 vCPU-hours."]}}